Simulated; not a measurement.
{"formula": "La2NiRuO6", "space_group": "P2_1/c", "property": "vacancy", "of": {"defect": "Ru vacancy", "charge": 0}, "method": {"name": "r²SCAN+U (U = 2.4 eV on Ni) supercell, relaxed in a fixed cell", "program": "dft", "known_error": ""}, "notes": ["Only the neutral defect was calculated, though in a crystal with a gap a charged one may cost less.", "The remaining notes are on the crystal's structure and ground state.", "r²SCAN+U can choose the wrong magnetic order, or give one to a crystal that really has none."], "caution": "The crystal's structure or ground state is in some doubt; see the notes after the results.", "values": {"formation_energy_with_its_atom_put_in_its_element_eV": null, "element_as": null, "change_of_net_moment_muB": null}, "structure": {"cell": {"a": 5.594, "b": 5.587, "c": 9.653, "beta": 125.23}, "sites": [["La", "4e", 0.2595, 0.0514, 0.7511], ["Ni", "2a", 0, 0, 0], ["Ru", "2d", 0.5, 0, 0.5], ["O", "4e", 0.1688, 0.0083, 0.2534], ["O", "4e", 0.2498, 0.6993, 0.0412], ["O", "4e", 0.3441, 0.2113, 0.0482]], "relaxed_in": "r²SCAN+U (U = 2.4 eV on Ni)", "starting_structure": "a measured one from the Crystallography Open Database"}, "ground_state": {"method": "r²SCAN+U", "program": "dft", "energy_above_hull_meV_per_atom": 0, "magnetic_order": "ferrimagnetic"}, "notes_on_the_results": {"notes": ["Its energy isn't settled. It changes the moments of atoms over 5.4 Å away by up to 0.4 μB, so the supercell has left the crystal's magnetic state. In a supercell of 80 atoms that repeats every 11.2 Å, the calculation gave 2.30 eV for the vacancy, against hcp Ru (space group P6_3/mmc). That is after 0.05 eV was taken off, by an estimate, for electrons or holes that crowd the bands. The cell's net moment changed by 2.00 μB. A lone vacancy's energy in this crystal may be very different, so nothing here counts as a value. A learned potential (PET-OMat) gave DFT its first guess. Five further starting structures for DFT had a new bond or two between the vacancy's anions, or one anion moved into the empty site. Those gave no clearly lower form.", "The remaining notes are on the crystal's structure and ground state.", "Against the structure on which the magnetic orders were first compared, the lowest one's relaxation shifts atoms by up to 0.05 Å.", "The crystal has moments on Ru, which has no U, and in our tests on such compounds so narrow a gap in r²SCAN+U was typically a seventh of HSE06's.", "The ground state leaves out spin–orbit coupling, which is strong on Ru, and can change or remove the moments, and with them the order and any gap."]}, "run_times": {"this_property": ["The learned potential PET-OMat, relaxations of a supercell with a vacancy (79 atoms, 1 defect position): 45 s on 16 vCPUs (AMD EPYC).", "r²SCAN+U relaxation in a fixed cell, 19 runs (2×2×2 k-mesh, spin-polarised): from 2.2 min (79 atoms, 6 steps) to 11 min (79 atoms, 19 steps) on 16 vCPUs, summing to 2.0 h.", "r²SCAN+U single point (20 atoms, 32 k-points, spin-polarised): 27 s on 4 vCPUs (Intel Xeon).", "r²SCAN+U single point, 2 runs (spin-polarised): 23 s (20 atoms, 192 k-points) and 6.8 min (79 atoms, 48 k-points) on 16 vCPUs.", "Together these used 34 vCPU-hours.", "Its runs, timed or not, include those on the perfect crystal, but not any shared ones behind its element's energy."]}}